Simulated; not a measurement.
{"formula": "ZnInF5·7H2O", "space_group": "P-1", "property": "effective masses", "method": {"name": "r²SCAN+rVV10 without spin–orbit coupling or phonons, as the bare bands' conductivity masses, averaged over each edge's carriers at 300 K", "program": "The DFT code and BoltzTraP2 26.3.1"}, "notes": ["A carrier's mass is the harmonic mean over directions.", "The distance to the next band is the least at one k-point, among the states within 0.1 eV of the edge.", "A density-of-states mass gives the effective density of states at 300 K, and can lie under the conductivity mass where a band isn't parabolic.", "The remaining notes are on the crystal's structure and ground state.", "In a crystal of molecules, the gap in r²SCAN+rVV10 was typically 35 to 45% narrower than by G₀W₀ in our tests."], "caution": "Some of these results are doubtful; see the notes after them.", "values": {"electron_mass_mₑ": 0.57, "electron_masses_by_direction_mₑ": {"at 25° from [111]": 0.56, "at 7° from [1−1−1]": 0.57, "at 9° from [01−1]": 0.6}, "electron_density_of_states_mass_mₑ": 0.57, "effective_density_of_conduction_states_at_300_K_per_cm3": 1.1e+19, "conduction_bottom_at": "Γ", "distance_to_the_next_conduction_band_eV": 1.38, "hole_mass_mₑ": 26, "hole_masses_by_direction_mₑ": {"at 3° from [1−10]": 20, "at 16° from [10−1]": 23, "at 14° from [111]": 47}, "hole_density_of_states_mass_mₑ": 12, "effective_density_of_valence_states_at_300_K_per_cm3": 1e+21, "valence_top_at": "Γ", "distance_to_the_next_valence_band_eV": 0.0}, "structure": {"cell": {"a": 6.581, "b": 8.89, "c": 8.896, "alpha": 102.99, "beta": 97.83, "gamma": 96.51}, "sites": [["Zn", "1a", 0, 0, 0], ["Zn", "1g", 0, 0.5, 0.5], ["In", "1e", 0.5, 0.5, 0], ["In", "1f", 0.5, 0, 0.5], ["O", "2i", 0.0498, 0.5098, 0.2762], ["O", "2i", 0.0445, 0.819, 0.1205], ["O", "2i", 0.0558, 0.2643, 0.464], ["O", "2i", 0.1305, 0.879, 0.8251], ["O", "2i", 0.2992, 0.1114, 0.0967], ["O", "2i", 0.3109, 0.569, 0.5688], ["O", "2i", 0.3217, 0.2997, 0.8318], ["H", "2i", 0.024, 0.8004, 0.4813], ["H", "2i", 0.0589, 0.5369, 0.8146], ["H", "2i", 0.0475, 0.8244, 0.7221], ["H", "2i", 0.1105, 0.8567, 0.2318], ["H", "2i", 0.1256, 0.7407, 0.07], ["H", "2i", 0.1796, 0.4799, 0.2459], ["H", "2i", 0.2031, 0.2522, 0.4885], ["H", "2i", 0.1838, 0.2625, 0.8556], ["H", "2i", 0.2537, 0.9356, 0.8025], ["H", "2i", 0.3378, 0.2242, 0.1392], ["H", "2i", 0.387, 0.0591, 0.1598], ["H", "2i", 0.3994, 0.5545, 0.6599], ["H", "2i", 0.3876, 0.206, 0.8001], ["H", "2i", 0.3954, 0.6455, 0.5296], ["F", "2i", 0.1876, 0.9175, 0.4171], ["F", "2i", 0.2373, 0.6041, 0.9792], ["F", "2i", 0.3989, 0.4194, 0.1849], ["F", "2i", 0.4429, 0.2242, 0.5089], ["F", "2i", 0.4569, 0.033, 0.7354]], "relaxed_in": "r²SCAN+rVV10", "starting_structure": "a measured one from the Crystallography Open Database"}, "ground_state": {"method": "r²SCAN+rVV10", "program": "dft", "energy_above_hull_meV_per_atom": 0, "magnetic_order": "none"}, "notes_on_the_results": {"on_the_method": {"known_error": "We have no test on crystals of molecules or on bands as narrow as its holes', whose masses depend strongly on the functional, and whose real carriers often hop as small polarons."}}, "run_times": {"this_property": ["r²SCAN+rVV10 single point with band energies, 5 runs (56 atoms, 24 k-points): from 29 s (bands at 68 k-points) to 60 s (bands at 320 k-points) on 16 vCPUs (Intel Xeon), summing to 3.8 min.", "BoltzTraP2, band interpolation and Boltzmann transport (56 atoms, 6 bands, 487 irreducible k-points): 5 s on 4 vCPUs (AMD EPYC).", "Together these used 61 vCPU-minutes."]}}